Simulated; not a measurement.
{"formula": "K4Ge(P2S6)2", "space_group": "C2/c", "property": "relaxed structure and ground state", "method": {"name": "vdW-DF3-opt2", "program": "VASP 6.6.1", "in_general": "The crystal is relaxed with density functional theory in VASP, a plane-wave PAW code, using vdW-DF3-opt2, a nonlocal van der Waals functional, with spin. DFT starts from a learned potential's guess (PET-MAD or PET-OMat) where that lies near the starting structure, and from the starting structure too where the guess goes far. A few collinear magnetic orders are tried wherever a moment survives, and the relaxation keeps the starting symmetry unless such an order lowers it. All this is at 0 K, for perfectly ordered crystals, without zero-point energy, spin–orbit coupling or a Hubbard U. VASP gives the energies, forces and stresses, and our own optimiser moves the atoms and the cell, with the stress corrected for the finite cutoff."}, "structure": {"cell": {"a": 11.861, "b": 7.712, "c": 23.171, "beta": 99.41}, "sites": [["K", "8f", 0.0953, 0.0925, 0.1859], ["K", "8f", 0.184, 0.4752, 0.5448], ["Ge", "4e", 0, 0.5458, 0.25], ["P", "8f", 0.0963, 0.2805, 0.8754], ["P", "8f", 0.1507, 0.4375, 0.3841], ["S", "8f", 0.0409, 0.298, 0.4209], ["S", "8f", 0.071, 0.3196, 0.6777], ["S", "8f", 0.0803, 0.2036, 0.955], ["S", "8f", 0.1472, 0.3759, 0.2914], ["S", "8f", 0.1917, 0.141, 0.8284], ["S", "8f", 0.1862, 0.0679, 0.5777]], "relaxed_in": "vdW-DF3-opt2", "starting_structure": "a measured one from the Crystallography Open Database", "before_relaxation": {"space_group": "C2/c", "cell": {"a": 12.169, "b": 7.838, "c": 23.185, "beta": 100.19}, "sites": [["K", "8f", 0.0974, 0.0821, 0.1841], ["K", "8f", 0.1862, 0.4786, 0.5458], ["Ge", "4e", 0, 0.5367, 0.25], ["P", "8f", 0.0955, 0.2906, 0.874], ["P", "8f", 0.1473, 0.4357, 0.3834], ["S", "8f", 0.0406, 0.3019, 0.4192], ["S", "8f", 0.0655, 0.3275, 0.6797], ["S", "8f", 0.0764, 0.2097, 0.9511], ["S", "8f", 0.1413, 0.3722, 0.2922], ["S", "8f", 0.1899, 0.159, 0.8285], ["S", "8f", 0.1951, 0.0711, 0.5783]]}}, "values": {"volume_Å3_per_atom": 24.89, "density_g_per_cm3": 2.34, "formation_energy_eV_per_atom": -0.697, "band_gap_eV": 1.87, "least_direct_gap_eV": 1.92, "magnetic_order": "none"}, "measured": ["Measured at an unlisted temperature: a = 12.169 Å, b = 7.838 Å, c = 23.185 Å and β = 100.19° (Morris et al., Journal of the American Chemical Society, 2012; COD 4119038). The relaxed volume is 3.9% smaller. In the measured cell, the relaxed fractional coordinates put every atom within 0.15 Å of its measured place."], "notes_on_the_results": {"notes": ["Relaxed K₄Ge(P₂S₆)₂: space group C2/c, 42 atoms in the primitive cell, 24.89 Å³ per atom, 2.34 g/cm³", "Neighbours: K1 has 9 S at 3.14 to 3.82 Å [1 more S at 4.24 Å]. K2 has 10 S at 3.23 to 3.86 Å. Ge has 4 S (2 at 2.25 and 2 at 2.27 Å) [GeS₄ tetrahedron, angles 103 to 125°]. P1 and P2 have 3 S at 1.97 to 2.19 Å and 1 P at 2.27 Å. S1 has 1 P at 1.99 Å and 4 K (3 at 3.15 to 3.39 and 1 at 3.86 Å). S2 has 1 P at 2.18 Å, 1 Ge at 2.25 Å (P–S–Ge 94°) and 2 K at 3.19 and 3.75 Å. S3 has 1 P at 1.97 Å and 3 K (1 at 3.30, 1 at 3.34 and 1 at 3.77 Å). S4 has 1 P at 2.19 Å, 1 Ge at 2.27 Å (P–S–Ge 100°) and 3 K (1 at 3.26, 1 at 3.45 and 1 at 3.72 Å). S5 has 1 P at 2.01 Å and 4 K (2 at 3.32, 1 at 3.77 and 1 at 3.82 Å). S6 has 1 P at 1.99 Å and 3 K (1 at 3.14, 1 at 3.23 and 1 at 3.46 Å). The shortest K–P distance is 3.69 Å.", "Formation energy: −0.697 eV per atom, from bcc K (space group Im-3m), Ge (space group Fd-3m), black P (space group Cmce; measured enthalpies usually start from red P or else from white P, which lies higher) and orthorhombic S₈ (space group Fddd).", "Magnetism: no moments survive from a start with parallel spins.", "Band gap (vdW-DF3-opt2): 1.87 eV, indirect, from a point near k = (0.37, 0, 0.36) to a point near k = (0, 0.19, 0). At their nearest, the two edges' k-points lie 0.28 Å⁻¹ apart. The least direct gap is 1.92 eV, at Γ. Here k is in the reciprocal axes of the conventional cell."]}, "run_times": {"this_calculation": ["The learned potential PET-MAD, first guess at the structure, which DFT may not use (42 atoms): 14 s on 4 vCPUs (AMD EPYC).", "VASP, vdW-DF3-opt2 single point, 2 runs (42 atoms): 3.9 min (9 k-points, spin-polarised, light settings) and 4.8 min (24 k-points) on 32 vCPUs (AMD EPYC).", "The learned potential PET-OMat, finite-difference Hessian to precondition DFT's relaxation (42 atoms): 11 s on 4 vCPUs (AMD EPYC).", "VASP, vdW-DF3-opt2 relaxation (42 atoms, 9 k-points, 6 steps): 15 min on 32 vCPUs (AMD EPYC).", "VASP, vdW-DF3-opt2 single point with band energies (42 atoms, 12 k-points, bands at 79 k-points): 22 min on 32 vCPUs (AMD EPYC).", "Together these used 25 vCPU-hours."]}}